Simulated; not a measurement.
{"formula": "Ag2MoI4O14", "space_group": "C2/c", "property": "relaxed structure and ground state", "method": {"name": "r²SCANh", "program": "dft", "in_general": "The crystal is relaxed with density functional theory in a plane-wave PAW code, using r²SCANh, a hybrid of r²SCAN with a tenth of exact exchange, with spin. DFT starts from a learned potential's guess (PET-MAD or PET-OMat) where that lies near the starting structure, and from the starting structure too where the guess goes far. A few collinear magnetic orders are tried wherever a moment survives, and the relaxation keeps the starting symmetry unless such an order lowers it. All this is at 0 K, for perfectly ordered crystals, without zero-point energy, spin–orbit coupling, a Hubbard U or long-range dispersion forces. Here r²SCAN relaxes each crystal first and searches its magnetic orders. r²SCANh then relaxes it again on a coarser k-mesh, and its energy is corrected to the usual mesh by the change that r²SCAN shows between the two. That leaves an error of about 2 meV per atom in an insulator, and up to 20 in a metal. Where both functionals give a crystal no moments and a gap of over 0.15 eV, and r²SCAN shows that the coarser mesh displaces its structure, that is corrected in the same way."}, "structure": {"cell": {"a": 12.603, "b": 5.689, "c": 17.516, "beta": 99.28}, "sites": [["Ag", "8f", 0.1756, -0.0006, 0.4614], ["Mo", "4e", 0, 0.9253, 0.25], ["I", "8f", 0.0426, 0.4112, 0.5885], ["I", "8f", 0.2123, 0.5038, 0.8264], ["O", "8f", 0.0125, 0.1523, 0.859], ["O", "8f", 0.0495, 0.3077, 0.9974], ["O", "8f", 0.1083, 0.1089, 0.2556], ["O", "8f", 0.114, 0.3717, 0.7497], ["O", "8f", 0.1241, 0.3925, 0.3908], ["O", "8f", 0.1602, 0.2544, 0.5688], ["O", "8f", 0.2361, 0.2557, 0.1226]], "relaxed_in": "r²SCANh", "starting_structure": "a measured one from the Crystallography Open Database", "before_relaxation": {"space_group": "C2/c", "cell": {"a": 12.629, "b": 5.703, "c": 17.521, "beta": 99.78}, "sites": [["Ag", "8f", 0.1768, 0.0036, 0.461], ["Mo", "4e", 0, 0.9341, 0.25], ["I", "8f", 0.0413, 0.3962, 0.5886], ["I", "8f", 0.213, 0.4908, 0.8254], ["O", "8f", 0.0134, 0.1367, 0.8604], ["O", "8f", 0.0485, 0.3008, 0.9992], ["O", "8f", 0.1087, 0.1181, 0.2569], ["O", "8f", 0.1119, 0.3606, 0.7482], ["O", "8f", 0.127, 0.4086, 0.3911], ["O", "8f", 0.1612, 0.2468, 0.571], ["O", "8f", 0.2321, 0.2707, 0.1258]]}}, "values": {"volume_Å3_per_atom": 14.76, "density_g_per_cm3": 5.59, "formation_energy_eV_per_atom": -0.59, "band_gap_eV": 3.06, "least_direct_gap_eV": 3.17, "magnetic_order": "none"}, "measured": ["Measured at an unlisted temperature: a = 12.629 Å, b = 5.703 Å, c = 17.521 Å and β = 99.78° (Sun et al., Dalton Transactions, 2009; COD 7024506). The relaxed volume is 0.3% smaller. In the measured cell, the relaxed fractional coordinates put every atom within 0.12 Å of its measured place."], "notes_on_the_results": {"notes": ["Relaxed Ag₂MoI₄O₁₄: space group C2/c, 42 atoms in the primitive cell, 14.76 Å³ per atom, 5.59 g/cm³", "Neighbours: Ag has 6 O at 2.41 to 2.64 Å [distorted AgO₆ trigonal prism; 1 more O at 3.16 Å]. Mo has 6 O (2 at 1.71, 2 at 1.94 and 2 at 2.22 Å, the nearest two 105° apart) [MoO₆ octahedron, uneven bonds, angles 77 to 105°]. I1 has 5 O (3 at 1.81 to 1.92 and 2 at 2.27 to 2.46 Å). I2 has 3 O (1 at 1.79, 1 at 1.81 and 1 at 1.84 Å) [IO₃ trigonal pyramid]. O1 has 1 I at 1.92 Å, 1 Mo at 1.94 Å (I–O–Mo 132°) and 1 Ag at 2.64 Å. O2 and O5 have 2 I (1 at 1.81 to 1.84 and 1 at 2.27 to 2.46 Å) and 1 Ag at 2.51 to 2.59 Å. O3 has 1 Mo at 1.71 Å. O4 has 1 I at 1.84 Å and 1 Mo at 2.22 Å (I–O–Mo 132°). O6 has 1 I at 1.81 Å and 2 Ag at 2.41 and 2.62 Å. O7 has 1 I at 1.79 Å and 1 Ag at 2.42 Å (I–O–Ag 128°). The shortest Ag–Ag distance is 3.55 Å.", "Formation energy: −0.590 eV per atom, from fcc Ag (space group Fm-3m), bcc Mo (space group Im-3m), solid I₂ (space group Cmce) and O₂ molecules.", "Magnetism: no moments.", "r²SCAN had relaxed the crystal to 14.76 Å³ per atom.", "Band gap (r²SCANh): 3.06 eV, indirect, from the zone-boundary point k = (1, 0, 0) to a point near k = (0.04, 0.46, 0.01). The least direct gap is 3.17 eV, at a point near k = (0.78, 0, −0.06). On this structure r²SCAN's gap is 2.27 eV, and its least direct gap is 2.36 eV. Here k is in the reciprocal axes of the conventional cell."]}, "run_times": {"this_calculation": ["The learned potential PET-MAD, first guess at the structure, which DFT may not use (42 atoms): 20 s on 4 vCPUs (AMD EPYC).", "r²SCAN single point, 2 runs (42 atoms): 11 s (15 k-points, spin-polarised) and 14 s (80 k-points) on 16 vCPUs (AMD EPYC).", "r²SCAN single point (42 atoms, 12 k-points): 27 s on 4 vCPUs (Intel Xeon).", "r²SCAN relaxation, 2 runs (42 atoms): 22 s (80 k-points, 2 steps) and 26 s (15 k-points, 12 steps) on 16 vCPUs (AMD EPYC).", "r²SCANh relaxation (42 atoms, 12 k-points, 7 steps): 2.5 min on 16 vCPUs (AMD EPYC).", "r²SCAN single point with band energies, 3 runs (42 atoms, 15 k-points): from 11 s (bands at 25 k-points) to 37 s (bands at 57 k-points) on 16 vCPUs, summing to 71 s.", "r²SCANh single point with band energies (42 atoms, 15 k-points, bands at 5 k-points): 51 s on 32 vCPUs (AMD EPYC).", "Together these used 1.8 vCPU-hours."]}}